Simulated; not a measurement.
{"formula": "BaAgAu3", "space_group": "Cmcm", "property": "band gap", "method": {"name": "HSE06, without phonons or spin–orbit coupling, but for the values that name the coupling", "program": "dft", "known_error": "In our tests HSE06 closed several narrow gaps, of up to 0.3 eV, and an optical one of 0.75 eV. A zero can also be false where the real crystal has a lower symmetry."}, "structure": {"cell": {"a": 6.9, "b": 11.036, "c": 6.431}, "sites": [["Ba", "4c", 0, 0.2348, 0.25], ["Ag", "4c", 0, 0.9114, 0.25], ["Au", "4c", 0, 0.6665, 0.25], ["Au", "8e", 0.293, 0, 0]], "relaxed_in": "r²SCAN", "starting_structure": "a calculated one from the Alexandria database"}, "values": {"band_gap_eV": 0.0, "band_gap_with_spin_orbit_eV": 0.0}, "ground_state": {"method": "r²SCAN", "program": "dft", "energy_above_hull_meV_per_atom": 49, "band_gap_eV": 0.0, "band_gap_with_spin_orbit_eV": 0.0, "magnetic_order": "none"}, "notes_on_the_results": {"notes": ["When HSE06 is made self-consistent with spin–orbit coupling, any gap is still under 0.05 eV."]}, "run_times": {"this_property": ["HSE06 single point with band energies (10 atoms, 64 k-points, bands at 9 k-points): 26 s on 16 vCPUs (AMD EPYC).", "HSE06+SOC single point with band energies (10 atoms, 64 k-points, bands at 4 k-points): 2.7 min on 32 vCPUs (AMD EPYC).", "Together these used 94 vCPU-minutes."]}}